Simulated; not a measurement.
{"formula": "PbO2", "space_group": "P4_2/mnm", "property": "core-level binding energy in X-ray photoemission", "of": {"line": "Pb 4f7/2"}, "method": {"name": "HSE06 without the valence electrons' spin–orbit coupling, with a core electron taken out of one atom in a supercell of 48 atoms, and the valence electrons relaxed (ΔSCF)", "program": "The DFT code for the core holes in HSE06, with its own PAW data, and the DFT code for the rest", "known_error": "In our tests without moments, this calculation in HSE06 put 15 measured lines of elements past Ti too low by 0.4 to 2.8 eV, so only differences between one element's crystals should be set against measurements. None of those tests took the electron out of a crystal that is treated as having no gap, as is done here."}, "notes": ["The energies are the calculation's own, with no measured line to set their scale. In the supercell, the DFT code's search for a lower state of the electrons was off. Satellites, vibrations and surfaces are left out."], "caution": "The crystal's structure or ground state is in some doubt; see the notes after the results.", "structure": {"cell": {"a": 4.985, "c": 3.405}, "sites": [["Pb", "2a", 0, 0, 0], ["O", "4f", 0.3073, 0.3073, 0]], "relaxed_in": "r²SCAN", "starting_structure": "a measured one from the Crystallography Open Database"}, "values": {"binding_energy_from_the_fermi_level_eV": 133.45, "counted_from": "the Fermi level"}, "ground_state": {"method": "r²SCAN", "program": "dft", "energy_above_hull_meV_per_atom": 0, "magnetic_order": "none"}, "notes_on_the_results": {"notes": ["The same calculation in plain r²SCAN gives 135.20 eV. Part of that difference is the core's own, and alike in all of the element's crystals.", "In rigid bands the hole's electron would lie 1.30 eV above the Fermi level on average, so it was taken out of the supercell. The charged supercell's potential is aligned by the far atoms, with no other correction for its images. The crystal may not screen that charge fully, which would leave the energy a little too low. We haven't tested the supercell's size in HSE06.", "With the hole, the DFT code held the valence electrons' net moment at zero.", "The remaining notes are on the crystal's structure and ground state.", "The ground state's bands, in r²SCAN, touch or overlap only slightly, and that functional can close a real gap."]}, "run_times": {"this_property": ["HSE06 single point (6 atoms, 600 k-points): 50 s on 16 vCPUs (AMD EPYC).", "r²SCAN single point (6 atoms, 600 k-points): 7 s on 4 vCPUs (AMD EPYC).", "HSE06 ΔSCF core-level binding energy from a ground state and a spin-polarised core-hole run (48 atoms, 75 k-points): 5.2 min on 16 vCPUs (Intel Xeon).", "r²SCAN ΔSCF core-level binding energy from a ground state and a spin-polarised core-hole run (48 atoms, 75 k-points): 3.8 min on 16 vCPUs (Intel Xeon).", "Together these used 2.6 vCPU-hours."]}}